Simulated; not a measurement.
{"formula": "Ba2SrUO6", "space_group": "Fm-3m", "property": "band gap", "method": {"name": "HSE06, without phonons or spin–orbit coupling, but for the values that name the coupling", "program": "dft", "known_error": "In our three tests on gaps that end in an empty f level, HSE06 without spin–orbit coupling lay 0 to 1.1 eV above the measured optical gap."}, "notes": ["The change that spin–orbit coupling makes to the gap is from HSE06 made self-consistent with it.", "The remaining notes are on the crystal's structure and ground state.", "A real form can lie above another if it is made at high pressure or temperature. DFT can also misrank two forms, as r²SCAN puts rutile above anatase, and hcp Co above bcc."], "caution": "The crystal's structure or ground state is in some doubt; see the notes after the results.", "values": {"band_gap_eV": 4.23, "gap_type": "direct", "valence_top_at": "X", "conduction_bottom_at": "X", "least_direct_gap_eV": 4.23, "band_gap_with_spin_orbit_eV": 3.87, "gap_type_with_spin_orbit": "indirect, but nearly direct", "least_direct_gap_with_spin_orbit_eV": 3.89}, "structure": {"cell": {"a": 8.913}, "sites": [["Ba", "8c", 0.25, 0.25, 0.25], ["Sr", "4a", 0, 0, 0], ["U", "4b", 0.5, 0.5, 0.5], ["O", "24e", 0.2674, 0, 0]], "relaxed_in": "r²SCAN", "starting_structure": "a calculated one from the Materials Project"}, "ground_state": {"method": "r²SCAN", "program": "dft", "energy_above_hull_meV_per_atom": 74, "band_gap_eV": 2.52, "band_gap_with_spin_orbit_eV": 2.18, "magnetic_order": "none"}, "notes_on_the_results": {"notes": ["The conduction bands are as low at L, to within 0.01 eV.", "The remaining notes are on the crystal's structure and ground state.", "The crystal lies 74 meV per atom above another structure of this formula, one from the Materials Project in space group P2_1/c."]}, "run_times": {"this_property": ["HSE06 single point with band energies, 2 runs (10 atoms): 24 s (3×3×3 k-mesh, bands at 3 k-points) and 28 s (4×4×4 k-mesh, bands at 1 k-point) on 16 vCPUs (AMD EPYC).", "HSE06+SOC single point with band energies (10 atoms, 3×3×3 k-mesh, bands at 3 k-points): 1.7 min on 16 vCPUs (AMD EPYC).", "Together these used 42 vCPU-minutes."]}}